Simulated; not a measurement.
{"formula": "Sr2PtInO6", "space_group": "P2_1/c", "property": "electric field gradients and quadrupole couplings", "method": {"name": "r²SCAN", "program": "dft", "known_error": "In our tests on 74 crystals, none a known magnet or with a U, 83 quadrupole couplings lay typically 10% from the measured ones, but small ones can be far off, and in four salts with nearly degenerate d orbitals Fe's Mössbauer splittings were mostly 1.6 to 3 times too large."}, "notes": ["The gradients are for atoms at rest. Vzz is the tensor's principal value of largest size. A coupling is the size of eQVzz/h, for the isotope's tabulated quadrupole moment Q (Stone, IAEA, INDC(NDS)-0833, 2021). A site's number counts its element's sites in the structure's order.", "Spin–orbit coupling is left out, which can move the gradients at and beside Pt and In. In our tests it moved some heavy elements' by next to nothing, and Bi's in Bi₂Se₃ by over half.", "The gradients are those of the magnetic state, whose order, uneven filling of the orbitals or slight distortion can give a site a gradient or an asymmetry that the structure's symmetry forbids. Where it makes a site's atoms differ, the largest is given. An NQR line leaves out the hyperfine field of that order, which would split it.", "The remaining notes are on the crystal's structure and ground state.", "Without a U, r²SCAN can turn an insulating oxide or halide with moments into a metal.", "The magnetic orders were compared without spin–orbit coupling, which is strong on Pt, and can change which is lowest.", "r²SCAN can give a metal moments that are too large, or that the real one lacks, and can choose the wrong order."], "caution": "Some of these results are doubtful; see the notes after them.", "values": {"sites": {"Sr": {"Vzz_1e21_V_per_m2": -4.74, "asymmetry": 0.57, "isotope": "87Sr", "quadrupole_coupling_size_MHz": 34.9, "highest_NQR_line_MHz": 5.67}, "Pt": {"Vzz_1e21_V_per_m2": null}, "In": {"Vzz_1e21_V_per_m2": 0.84, "asymmetry": 0.84, "Vzz_axis": "at 68° to its shortest bond (to O)", "isotope": "115In", "quadrupole_coupling_size_MHz": 15.6, "highest_NQR_line_MHz": 2.44}, "O1": {"Vzz_1e21_V_per_m2": 12.9, "asymmetry": 0.13, "isotope": "17O", "quadrupole_coupling_size_MHz": 7.99, "highest_NQR_line_MHz": 2.39}, "O2": {"Vzz_1e21_V_per_m2": 13.2, "asymmetry": 0.06, "isotope": "17O", "quadrupole_coupling_size_MHz": 8.16, "highest_NQR_line_MHz": 2.45}, "O3": {"Vzz_1e21_V_per_m2": 13.2, "asymmetry": 0.08, "isotope": "17O", "quadrupole_coupling_size_MHz": 8.15, "highest_NQR_line_MHz": 2.44}}}, "structure": {"cell": {"a": 5.703, "b": 5.726, "c": 9.854, "beta": 125.09}, "sites": [["Sr", "4e", 0.2418, 0.037, 0.7493], ["Pt", "2a", 0, 0, 0], ["In", "2d", 0.5, 0, 0.5], ["O", "4e", 0.1603, 0.2208, 0.4603], ["O", "4e", 0.2384, 0.7036, 0.4604], ["O", "4e", 0.3151, 0.0164, 0.2402]], "relaxed_in": "r²SCAN", "starting_structure": "a calculated one from the Alexandria database"}, "ground_state": {"method": "r²SCAN", "program": "dft", "energy_above_hull_meV_per_atom": 8, "magnetic_order": "ferromagnetic", "kind_of_order_is_decided_in_this_method": false}, "notes_on_the_results": {"notes": ["In 10²¹ V/m², Vzz comes out as +10.4 (asymmetry 0.34) at Pt. That isn't given as a value, since it's what is left of large parts that cancel, on which our codes have disagreed.", "By Löwdin's projections, In's p orbital along the axis of Vzz holds 0.41 electrons, and the two across it 0.42 each on average. These counts move charge from anions to cations, so they compare only between sites with like neighbours, and to about 0.03 electron. In our tests an imbalance of under 0.2 electron followed the gradient poorly.", "At Sr, O1, O2 and O3, a coarser mesh of k-points may change the gradient by up to a quarter, or by 0.04 × 10²¹ V/m² where it is small.", "Where the asymmetry is near 1, Vzz's sign and axis say little.", "The remaining notes are on the crystal's structure and ground state.", "The magnetic order is undecided, since the lowest states are too close to rank with confidence.", "Spin–orbit coupling takes the ground state's largest spin moment from 0.32 to 0.13 μB."]}, "run_times": {"this_property": ["r²SCAN single point with electric field gradients, 2 runs (20 atoms, spin-polarised): 71 s (350 k-points) and 3.9 min (756 k-points) on 16 vCPUs.", "r²SCAN single point (20 atoms, 336 k-points, spin-polarised): 82 s on 16 vCPUs (AMD EPYC).", "Together these used 1.7 vCPU-hours."]}}